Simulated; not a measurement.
{"formula": "Zr2Ru5InSi2", "space_group": "P4/mbm", "property": "Mössbauer parameters", "of": {"nucleus": "99Ru"}, "method": {"name": "r²SCAN", "program": "dft", "known_error": "In our tests its isomer shifts missed 11 measured ones by 0.06 mm/s on average, of a range of 1.9."}, "notes": ["The parameters are for atoms at rest. Velocities are for the γ ray of 89.4 keV. The coupling is eQVzz, for the excited level's tabulated quadrupole moment Q of +231 mb (Stone, IAEA, INDC(NDS)-0833, 2021). A site's number counts its element's sites in the structure's order.", "The isomer shift is against Ru metal, from the density at the nucleus by a straight line that is fitted to the measured shifts of 11 sites. Four of those are complex ions, which we calculated in salts of our own choice. We haven't compared this nucleus's calculated couplings with measured ones.", "Spin–orbit coupling is left out, which can move the gradients at and beside In. In our tests it moved some heavy elements' by next to nothing, and Bi's in Bi₂Se₃ by over half."], "values": {"sites": {"Ru1": {"isomer_shift_mm_per_s": -0.23, "quadrupole_coupling_mm_per_s": 0.9, "Vzz_1e21_V_per_m2": 11.7, "asymmetry": 0.4, "Vzz_axis": "along c"}, "Ru2": {"isomer_shift_mm_per_s": -0.44, "quadrupole_coupling_mm_per_s": 0.47, "Vzz_1e21_V_per_m2": 6.04, "asymmetry": 0.66, "Vzz_axis": "along c"}}, "mean_isomer_shift_mm_per_s": -0.4}, "structure": {"cell": {"a": 9.79, "c": 3.262}, "sites": [["Zr", "4g", 0.1745, 0.6745, 0], ["Ru", "2c", 0, 0.5, 0.5], ["Ru", "8j", 0.069, 0.2143, 0.5], ["In", "2a", 0, 0, 0], ["Si", "4g", 0.3748, 0.8748, 0]], "relaxed_in": "r²SCAN", "starting_structure": "a calculated one from the Alexandria database"}, "ground_state": {"method": "r²SCAN", "program": "dft", "energy_above_hull_meV_per_atom": 0, "magnetic_order": "none"}, "notes_on_the_results": {"notes": ["By Löwdin's projections, Ru1's d orbitals hold 7.51 electrons, and dxy + dx²−y² − (dxz + dyz)/2 − dz² is +0.08, with z along the axis of Vzz; Ru2's d orbitals hold 7.52 electrons, and dxy + dx²−y² − (dxz + dyz)/2 − dz² is +0.06, with z along the axis of Vzz. These counts move charge from anions to cations, so they compare only between sites with like neighbours, and to about 0.03 electron. A positive imbalance makes Vzz more positive, but uneven p orbitals, which aren't counted, often outweigh it."]}, "run_times": {"this_property": ["r²SCAN single point with electric field gradients, 2 runs (20 atoms): 13 s (288 k-points) and 23 s (600 k-points) on 16 vCPUs.", "r²SCAN single point (20 atoms, 288 k-points): 11 s on 16 vCPUs (AMD EPYC).", "Together these used 13 vCPU-minutes."]}}